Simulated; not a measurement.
{"material": "CuZn(110) on TiB(101) (FeB structure)", "family": "metal films on borides", "design": {"metal": "CuZn(110)", "substrate": "TiB(101)"}, "interface": "CuZn(110) on TiB(101) (FeB structure)", "metal_structure": "caesium chloride", "model": "A clean film on a clean face, at 0 K. It is strained to a common cell with at least six of its atoms to a layer, and never to a smaller one or a multiple of that, even where the two lattices match, so it usually meets the face at many different sites. The work of adhesion is the work to part them, or twice the metal's surface energy if that is less. The contact angle follows from it by the Young–Dupré equation.", "method": "r²SCAN+rVV10 with PAW at 450 eV, in the DFT code. The learned potential PET-MAD searched for the face's reconstruction and the film's placing, and DFT relaxed the lowest that it found, with the ceramic's lower half held and the film's outer layers rigid. There is no dipole correction. Each material's crystal and surface energy, and an insulator's band edges, were calculated once beforehand, and aren't among this design's timed runs.", "check_against_measurements": {"summary": "The work of adhesion was compared with published wetting, mostly read at second hand (Samsonov 1973, Passerone 2006 and 2007, and others). Nearly all is of liquid drops, whose works were divided by 0.78, the median ratio of the liquids' measured tensions to the calculated surface energies. On 18 pairs, changes were 1.21 J/m² off, against 1.36 for predicting none. All 18 were calculated to wet fully, though 13 were measured at over 90°, perhaps on oxidised faces. Each value is then twice the metal's surface energy, whatever the substrate. With one disputed pair, Cu on TiB₂, the method is no better than predicting no change. The height is unchecked. Those pairs are all on TiB₂, ZrB₂ and HfB₂, so the other borides are unchecked, as are films of Sb, Bi and compounds.", "properties": {"work of adhesion": {"bar": "missed, with an error in a change of 1.21 J/m² where at most 0.45 was allowed, and 55% of signs right where 80% were needed", "least_change_taken_as_resolved": "1.3 J/m²"}}}, "warnings": ["The film is perfectly ordered, and none of its elements is let gather at a face. Its contact angle is only formal."], "caution": "Some of these results are doubtful; see the notes after them.", "work_of_adhesion_J_per_m2": 3.04, "work_to_part_J_per_m2": 3.04, "work_to_part_before_sides_relax_J_per_m2": 4.45, "work_to_part_by_PET_MAD_J_per_m2": 2.72, "given_back_as_sides_relax_J_per_m2": {"film": 1.07, "ceramic": 0.34}, "contact_angle_degrees": 28, "metal_surface_energy_J_per_m2": 1.61, "ceramic_surface_energy_mean_of_both_faces_J_per_m2": 3.3, "first_layer_above_highest_ceramic_atom_angstrom": 1.53, "first_layer_to_nearest_ceramic_atom": {"Cu–Ti": {"least_angstrom": 2.62, "mean_angstrom": 2.73, "film_atoms": 6, "film_atoms_near_the_least": 6, "near_means_within_angstrom": 0.35}, "Cu–B": {"least_angstrom": 2.14, "mean_angstrom": 2.43, "film_atoms": 6, "film_atoms_near_the_least": 5, "near_means_within_angstrom": 0.35}, "Zn–Ti": {"least_angstrom": 2.55, "mean_angstrom": 2.77, "film_atoms": 6, "film_atoms_near_the_least": 4, "near_means_within_angstrom": 0.35}, "Zn–B": {"least_angstrom": 2.24, "mean_angstrom": 2.61, "film_atoms": 6, "film_atoms_near_the_least": 4, "near_means_within_angstrom": 0.35}}, "in_the_top_angstrom_of_a_cell_of_the_bare_face": "1 Ti and 3 B", "area_angstrom2": 69.4, "film_principal_strains": [0.0271, -0.0567], "angle_as_laid_between_film_shortest_in_plane_bond_and_face_shortest_repeat_degrees": 32.0, "k_mesh": [4, 3, 1], "crystals": ["TiB is indexed in Pnma, with a = 6.091 Å, b = 3.044 Å, c = 4.550 Å, as DFT relaxed it. It started from the Crystallography Open Database's entry 9008946, which PET-MAD relaxed first.", "CuZn is indexed in Pm-3m, with a = 2.906 Å, as DFT relaxed it. It started from the Crystallography Open Database's entry 9008814, which PET-MAD relaxed first."], "structure_relaxed_by_PET_MAD": {"cell_angstrom": [[-7.603, 3.044, 0.0], [0.0, -9.133, 0.0], [0.0, 0.0, 29.278]], "elements": ["Ti", "Ti", "Ti", "Ti", "Ti", "Ti", "Ti", "Ti", "Ti", "B", "B", "B", "B", "B", "B", "B", "B", "B", "B", "B", "B", "Ti", "Ti", "Ti", "Ti", "Ti", "Ti", "Ti", "Ti", "Ti", "Ti", "Ti", "Ti", "B", "B", "B", "B", "B", "B", "B", "B", "B", "B", "B", "B", "Ti", "Ti", "Ti", "Ti", "Ti", "Ti", "Ti", "Ti", "Ti", "Ti", "Ti", "Ti", "B", "B", "B", "B", "B", "B", "B", "B", "B", "B", "B", "B", "Ti", "Ti", "Ti", "Zn", "Zn", "Zn", "Zn", "Zn", "Zn", "Cu", "Cu", "Cu", "Cu", "Cu", "Cu", "Zn", "Zn", "Zn", "Zn", "Zn", "Zn", "Cu", "Cu", "Cu", "Cu", "Cu", "Cu", "Zn", "Zn", "Zn", "Zn", "Zn", "Zn", "Cu", "Cu", "Cu", "Cu", "Cu", "Cu", "Zn", "Zn", "Zn", "Zn", "Zn", "Zn", "Cu", "Cu", "Cu", "Cu", "Cu", "Cu"], "positions_angstrom": [[-2.769, -3.806, 5.5], [-2.769, -0.762, 5.5], [-2.769, -6.85, 5.5], [-0.435, -5.328, 5.898], [-0.435, -2.284, 5.898], [-0.435, -8.373, 5.898], [-4.921, -5.328, 6.732], [-4.921, -2.284, 6.732], [-4.921, 0.76, 6.732], [-6.701, -3.806, 7.024], [-6.701, -0.762, 7.024], [-6.701, 2.282, 7.024], [-2.59, -5.328, 7.208], [-2.59, -2.284, 7.208], [-2.59, 0.76, 7.208], [-3.426, -3.806, 7.711], [-3.426, -0.762, 7.711], [-3.426, -6.85, 7.711], [-6.94, -5.328, 7.935], [-6.94, -2.284, 7.935], [-6.94, 0.76, 7.935], [-1.108, -3.806, 8.189], [-1.108, -0.762, 8.189], [-1.108, -6.85, 8.189], [-5.55, -3.806, 9.075], [-5.55, -0.761, 9.075], [-5.55, -6.85, 9.075], [-3.172, -5.328, 9.488], [-3.172, -2.284, 9.488], [-3.172, 0.761, 9.488], [-0.033, -5.327, 10.375], [-0.033, -2.283, 10.375], [-0.033, -8.372, 10.375], [-1.806, -3.806, 10.634], [-1.804, -0.76, 10.634], [-1.805, -6.849, 10.634], [-5.309, -5.328, 10.855], [-5.307, -2.285, 10.85], [-5.309, 0.761, 10.85], [-6.141, -3.807, 11.361], [-6.141, -0.762, 11.356], [-6.142, 2.286, 11.361], [-2.056, -5.329, 11.588], [-2.056, -2.282, 11.588], [-2.056, 0.762, 11.588], [-3.818, -3.806, 11.851], [-3.82, -0.761, 11.845], [-3.82, -6.852, 11.847], [-0.705, -3.812, 12.72], [-0.703, -0.753, 12.724], [-0.703, -6.852, 12.727], [-5.909, -5.322, 13.138], [-5.911, -2.291, 13.12], [-5.915, 0.757, 13.12], [-2.776, -5.34, 14.035], [-2.773, -2.272, 14.039], [-2.774, 0.766, 14.021], [-4.529, -3.805, 14.312], [-4.518, -0.762, 14.295], [-4.541, -6.849, 14.293], [-0.475, -5.338, 14.533], [-0.454, -2.284, 14.475], [-0.455, -8.364, 14.551], [-1.27, -3.816, 14.932], [-1.251, -0.748, 14.951], [-1.257, -6.857, 14.944], [-4.806, -5.323, 15.195], [-4.802, -2.283, 15.152], [-4.815, 0.752, 15.157], [-6.557, -3.786, 15.504], [-6.571, -0.786, 15.4], [-6.559, 2.278, 15.434], [-7.332, -7.138, 17.918], [-10.825, -6.736, 16.388], [-7.495, -9.886, 17.814], [-5.044, -11.301, 17.43], [-9.035, -11.625, 16.79], [-5.276, -14.45, 17.503], [-8.734, -5.208, 16.7], [-3.507, -6.864, 16.236], [-8.9, -8.398, 16.474], [-5.309, -8.539, 17.28], [-10.979, -9.92, 16.23], [-7.039, -12.583, 18.102], [-9.22, -6.607, 19.573], [-5.347, -7.949, 19.669], [-10.211, -9.064, 18.594], [-6.362, -10.747, 19.762], [-11.251, -11.921, 19.533], [-8.813, -13.346, 19.469], [-6.639, -5.599, 19.637], [-10.783, -5.069, 18.354], [-7.886, -8.601, 19.798], [-11.61, -7.143, 19.512], [-8.913, -10.967, 19.58], [-4.879, -12.779, 19.545], [-7.091, -7.329, 21.723], [-10.892, -5.807, 21.723], [-8.358, -9.866, 21.723], [-4.556, -11.388, 21.723], [-9.625, -12.403, 21.723], [-5.824, -13.925, 21.723], [-8.358, -5.299, 21.723], [-4.556, -6.822, 21.723], [-9.625, -7.836, 21.723], [-5.824, -9.358, 21.723], [-10.892, -10.373, 21.723], [-7.091, -11.895, 21.723], [-8.992, -6.568, 23.778], [-5.19, -8.09, 23.778], [-10.259, -9.105, 23.778], [-6.457, -10.627, 23.778], [-11.526, -11.642, 23.778], [-7.724, -13.164, 23.778], [-6.457, -6.06, 23.778], [-10.259, -4.538, 23.778], [-7.724, -8.597, 23.778], [-11.526, -7.075, 23.778], [-8.992, -11.134, 23.778], [-5.19, -12.656, 23.778]]}, "structure_relaxed_by_DFT": {"cell_angstrom": [[-7.603, 3.044, 0.0], [0.0, -9.133, 0.0], [0.0, 0.0, 29.278]], "elements": ["Ti", "Ti", "Ti", "Ti", "Ti", "Ti", "Ti", "Ti", "Ti", "B", "B", "B", "B", "B", "B", "B", "B", "B", "B", "B", "B", "Ti", "Ti", "Ti", "Ti", "Ti", "Ti", "Ti", "Ti", "Ti", "Ti", "Ti", "Ti", "B", "B", "B", "B", "B", "B", "B", "B", "B", "B", "B", "B", "Ti", "Ti", "Ti", "Ti", "Ti", "Ti", "Ti", "Ti", "Ti", "Ti", "Ti", "Ti", "B", "B", "B", "B", "B", "B", "B", "B", "B", "B", "B", "B", "Ti", "Ti", "Ti", "Zn", "Zn", "Zn", "Zn", "Zn", "Zn", "Cu", "Cu", "Cu", "Cu", "Cu", "Cu", "Zn", "Zn", "Zn", "Zn", "Zn", "Zn", "Cu", "Cu", "Cu", "Cu", "Cu", "Cu", "Zn", "Zn", "Zn", "Zn", "Zn", "Zn", "Cu", "Cu", "Cu", "Cu", "Cu", "Cu", "Zn", "Zn", "Zn", "Zn", "Zn", "Zn", "Cu", "Cu", "Cu", "Cu", "Cu", "Cu"], "positions_angstrom": [[-2.769, -3.806, 5.5], [-2.769, -0.762, 5.5], [-2.769, -6.85, 5.5], [-0.435, -5.328, 5.898], [-0.435, -2.284, 5.898], [-0.435, -8.373, 5.898], [-4.921, -5.328, 6.732], [-4.921, -2.284, 6.732], [-4.921, 0.76, 6.732], [-6.701, -3.806, 7.024], [-6.701, -0.762, 7.024], [-6.701, 2.282, 7.024], [-2.59, -5.328, 7.208], [-2.59, -2.284, 7.208], [-2.59, 0.76, 7.208], [-3.426, -3.806, 7.711], [-3.426, -0.762, 7.711], [-3.426, -6.85, 7.711], [-6.94, -5.328, 7.935], [-6.94, -2.284, 7.935], [-6.94, 0.76, 7.935], [-1.108, -3.806, 8.189], [-1.108, -0.762, 8.189], [-1.108, -6.85, 8.189], [-5.55, -3.806, 9.075], [-5.55, -0.761, 9.075], [-5.55, -6.85, 9.075], [-3.172, -5.328, 9.488], [-3.172, -2.284, 9.488], [-3.172, 0.761, 9.488], [-0.033, -5.327, 10.375], [-0.033, -2.283, 10.375], [-0.033, -8.372, 10.375], [-1.81, -3.807, 10.64], [-1.806, -0.762, 10.641], [-1.807, -6.85, 10.641], [-5.314, -5.328, 10.854], [-5.313, -2.285, 10.848], [-5.313, 0.76, 10.845], [-6.144, -3.808, 11.354], [-6.146, -0.764, 11.347], [-6.145, 2.284, 11.353], [-2.056, -5.331, 11.582], [-2.056, -2.284, 11.582], [-2.055, 0.76, 11.584], [-3.82, -3.805, 11.856], [-3.822, -0.763, 11.844], [-3.822, -6.852, 11.851], [-0.698, -3.814, 12.707], [-0.69, -0.756, 12.721], [-0.692, -6.856, 12.726], [-5.904, -5.322, 13.149], [-5.911, -2.29, 13.13], [-5.914, 0.754, 13.124], [-2.765, -5.34, 14.0], [-2.76, -2.277, 14.003], [-2.758, 0.76, 13.981], [-4.524, -3.809, 14.312], [-4.503, -0.766, 14.279], [-4.53, -6.851, 14.283], [-0.445, -5.34, 14.499], [-0.439, -2.289, 14.463], [-0.438, -8.373, 14.545], [-1.257, -3.82, 14.918], [-1.241, -0.756, 14.949], [-1.247, -6.863, 14.942], [-4.78, -5.334, 15.202], [-4.772, -2.282, 15.16], [-4.788, 0.755, 15.148], [-6.542, -3.784, 15.495], [-6.559, -0.785, 15.391], [-6.549, 2.264, 15.425], [-7.3, -7.157, 17.878], [-10.79, -6.727, 16.311], [-7.459, -9.887, 17.782], [-4.969, -11.295, 17.4], [-8.968, -11.595, 16.72], [-5.238, -14.476, 17.459], [-8.664, -5.211, 16.702], [-3.416, -6.872, 16.157], [-8.873, -8.41, 16.454], [-5.254, -8.528, 17.231], [-10.929, -9.921, 16.174], [-7.008, -12.53, 18.045], [-9.182, -6.586, 19.503], [-5.347, -7.926, 19.604], [-10.198, -9.037, 18.624], [-6.317, -10.743, 19.71], [-11.219, -11.905, 19.472], [-8.799, -13.323, 19.378], [-6.66, -5.574, 19.573], [-10.766, -5.066, 18.303], [-7.881, -8.6, 19.742], [-11.588, -7.11, 19.479], [-8.878, -10.962, 19.535], [-4.879, -12.803, 19.463], [-7.095, -7.32, 21.642], [-10.897, -5.798, 21.642], [-8.362, -9.857, 21.642], [-4.561, -11.379, 21.642], [-9.629, -12.394, 21.642], [-5.828, -13.916, 21.642], [-8.362, -5.29, 21.642], [-4.561, -6.813, 21.642], [-9.629, -7.827, 21.642], [-5.828, -9.35, 21.642], [-10.896, -10.364, 21.642], [-7.095, -11.886, 21.642], [-8.996, -6.559, 23.697], [-5.194, -8.081, 23.697], [-10.263, -9.096, 23.697], [-6.462, -10.618, 23.697], [-11.53, -11.633, 23.697], [-7.729, -13.155, 23.697], [-6.462, -6.052, 23.697], [-10.263, -4.529, 23.697], [-7.729, -8.588, 23.697], [-11.53, -7.066, 23.697], [-8.996, -11.125, 23.697], [-5.194, -12.648, 23.697]]}, "notes_on_the_results": {"warnings": ["The first layer's atoms have moved sideways against one another by 0.7 Å in rms, so that layer has turned or rearranged under the rest of the film, and the results are for that structure. In PET-MAD this placing takes 2.72 J/m² to part, against a median of 2.53 for all 16.", "In every placing that PET-MAD tried, some atom left its layer, so this interface is not abrupt."]}, "run_times": ["search of a film's placings with PET-MAD (120 atoms): 117 s on 16 vCPUs (AMD EPYC).", "r²SCAN+rVV10 relaxation of a slab, 6 runs (48 to 120 atoms): 86 to 1,168 s each on 16 vCPUs (Intel Xeon)."]}